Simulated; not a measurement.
{"formula": "Ca6MoO8", "space_group": "I4/mmm", "property": "dielectric response", "method": {"name": "r²SCAN+U (U = 2.7 eV on Mo) finite displacements for the vibrations and the Born charges, by forces and Berry phases, and HSE06 perturbation theory for the electronic permittivity, at 0 K, in its magnetic order", "program": "dft", "known_error": "In our tests of this method on magnetic insulators in which HSE06 gave a value, most of them with a U, the electronic permittivity was typically 5% from the measured one (12 crystals, whose mean errors reached 10%), and the static one typically 7% (15, many measured at room temperature, whose mean errors reached 21%), but no tested crystal had a moment on a 4d or 5d metal."}, "notes": ["Perturbation theory here doesn't take r²SCAN with spin, so the electronic permittivity is HSE06's, on the same structure.", "The indices and the reflectance, at normal incidence, hold well below the gap and above the vibrations, and the polarisability is by Clausius and Mossotti's relation. A single permittivity is a mean over directions, and the single index and the reflectance follow from the mean electronic permittivity. The principal indices are listed lowest first, and the birefringence is their spread.", "Tensors have x along a and y in the plane of a and b, and a Born tensor is that of the atom at its site's listed position, with a row for each direction of the field. An element's sites are numbered in the structure's order.", "The listed frequencies are harmonic, at Γ and transverse, with each degenerate set given once. Stability away from Γ wasn't calculated.", "The remaining notes are on the crystal's structure and ground state.", "The gap in r²SCAN+U may be too narrow, but a U on Mo or W can also open a gap in a crystal that is really a metal.", "r²SCAN+U can choose the wrong magnetic order, or give one to a crystal that really has none.", "With a U, an order of the d orbitals can distort a crystal far more than it really does."], "values": {"static_permittivity": 11.8, "electronic_permittivity": 3.42, "ionic_permittivity": 8.36, "refractive_index": 1.85, "principal_refractive_indices": [1.839, 1.855, 1.855], "birefringence": 0.016, "reflectance_below_the_gap": 0.089, "electronic_polarisability_Å3_per_formula_unit": 22.7, "static_permittivity_tensor": [[12.2, 0, 0], [0, 12.2, 0], [0, 0, 11.0]], "electronic_permittivity_tensor": [[3.44, 0, 0], [0, 3.44, 0], [0, 0, 3.38]], "born_charges_e": [{"site": "Ca1", "mean": 2.36, "tensor": [[1.51, 0, 0], [0, 3.17, 0], [0, 0, 2.4]]}, {"site": "Ca2", "mean": 2.34, "tensor": [[2.39, 0.02, 0.58], [0.02, 2.39, 0.58], [0.54, 0.54, 2.26]]}, {"site": "Mo", "mean": 3.86, "tensor": [[4.26, 0, 0], [0, 4.26, 0], [0, 0, 3.06]]}, {"site": "O1", "mean": -2.27, "tensor": [[-2.27, 0, 0], [0, -2.27, 0], [0, 0, -2.26]]}, {"site": "O2", "mean": -2.2, "tensor": [[-2.01, 0, 0], [0, -2.01, 0], [0, 0, -2.58]]}, {"site": "O3", "mean": -2.25, "tensor": [[-2.48, -0.4, 0], [-0.4, -2.48, 0], [0, 0, -1.8]]}], "infrared_active_frequencies_cm-1": [128, 174, 181, 201, 269, 273, 299, 307, 319, 336, 344, 399, 401, 424, 458], "permittivity_that_each_adds": [0.01, 0.03, 0.43, 0.1, 1.46, 0.24, 2.08, 0.27, 1.25, 0.83, 0.76, 0.06, 0.0, 0.36, 0.48], "other_optical_frequencies_cm-1": [136, 196, 199, 209, 310, 318, 338, 343, 349, 396, 432, 450, 481, 499, 601], "highest_polar_longitudinal_frequency_cm-1": 619}, "structure": {"cell": {"a": 6.682, "c": 9.524}, "sites": [["Ca", "4c", 0, 0.5, 0], ["Ca", "8f", 0.25, 0.25, 0.25], ["Mo", "2a", 0, 0, 0], ["O", "4d", 0, 0.5, 0.25], ["O", "4e", 0, 0, 0.225], ["O", "8h", 0.2166, 0.2166, 0]], "relaxed_in": "r²SCAN+U (U = 2.7 eV on Mo)", "starting_structure": "a calculated one from the Alexandria database"}, "ground_state": {"method": "r²SCAN+U", "program": "dft", "energy_above_hull_meV_per_atom": 9, "magnetic_order": "antiferromagnetic"}, "notes_on_the_results": {"notes": ["Of the 8.36 that the ions add to the mean permittivity, 2.08 comes from the vibration at 299 cm⁻¹ (kinetic energy 69% Ca and 31% O), 1.46 from that at 269 cm⁻¹ (77% Ca and 23% O) and 1.25 from that at 319 cm⁻¹ (82% O and 18% Ca). The lowest vibration that adds 0.1 or more is at 181 cm⁻¹ (45% Mo, 40% Ca and 15% O), and adds 0.43. The polar vibrations' mean frequency, weighted by what each adds and taken over inverse squares, is 294 cm⁻¹.", "The lowest optical vibration's kinetic energy is 96% Ca, and the highest one's 100% O.", "The structure's symmetry forbids piezoelectricity.", "For comparison, the crystal was relaxed again and calculated wholly in PBEsol, with a U of 4.38 eV on Mo. Its volume there is 1.7% smaller. That gives a mean electronic permittivity of 3.86 and a static one of 12.9, with the lowest vibration at 124 cm⁻¹. That relaxation, and any run in PBEsol with phonons or Berry phases, count in this record's times, but not in its values.", "The remaining notes are on the crystal's structure and ground state.", "The crystal's structure is within 0.1 Å of space group Fm-3m.", "The crystal's relaxation began in space group Fm-3m with 15 atoms in the primitive cell, and didn't keep that symmetry."]}, "run_times": {"this_property": ["r²SCAN+U finite-difference Γ-point phonons with their ground state (30 atoms, 36 k-points, spin-polarised): 16 min on 16 vCPUs (AMD EPYC).", "r²SCAN+U single point with Berry-phase polarisation, 15 runs (30 atoms, 75 k-points, spin-polarised): 65 s to 4.0 min each on 16 vCPUs (AMD EPYC), summing to 38 min.", "HSE06 single point (30 atoms, 18 k-points, spin-polarised): 4.2 min on 16 vCPUs (AMD EPYC).", "HSE06 DFPT permittivity and Born charges with their ground state (30 atoms, 18 k-points, spin-polarised): 21 min on 32 vCPUs (AMD EPYC).", "PBEsol+U single point, 2 runs (30 atoms, 36 k-points, spin-polarised): 22 to 23 s each on 4 vCPUs (AMD EPYC).", "PBEsol+U single point (30 atoms, 96 k-points, spin-polarised): 16 s on 16 vCPUs (AMD EPYC).", "PBEsol+U search for the lowest filling of the orbitals (30 atoms, 8 k-points, spin-polarised, light settings): 74 s on 4 vCPUs (AMD EPYC).", "PBEsol+U relaxation (30 atoms, 36 k-points, spin-polarised, 7 steps): 17 s on 16 vCPUs (AMD EPYC).", "PBEsol+U single point with band energies, 3 runs (30 atoms, 96 k-points, spin-polarised): from 14 s (bands at 13 k-points) to 33 s (bands at 42 k-points) on 16 vCPUs (AMD EPYC), summing to 68 s.", "PBEsol+U DFPT Γ-point phonons, permittivity and Born charges with their ground state (30 atoms, 36 k-points, 144-point k-mesh for the field's response in a reduced basis, spin-polarised): 24 min on 16 vCPUs (AMD EPYC).", "Together these used 34 vCPU-hours."]}}